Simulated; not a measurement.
{"formula": "CrGe2F6", "space_group": "C2/c", "property": "Bader charges", "method": {"name": "r²SCAN+U+rVV10 (U = 1 eV on Cr), with Bader's analysis of the density", "program": "our DFT code", "known_error": "In our tests on over 100 crystals, our DFT code's and VASP's mean charges of an element differed by 0.01 e in the median, and by about 0.3 e at most, in perchlorates, where our DFT code's match a calculation with all the electrons."}, "notes": ["A Bader charge is not an oxidation state: in a salt it's usually smaller, and in an alloy it also counts how the atoms share the space.", "Our own script averages the atoms' charges, and gives any maximum of the density on a bond between two like atoms of a non-metal or metalloid to those atoms.", "The remaining notes are on the crystal's structure and ground state.", "In our tests on five chlorides and bromides, the gap in r²SCAN with a U was up to 1.5 eV too narrow. We have tested no fluoride, whose gap may be several eV too narrow.", "r²SCAN+U+rVV10 can choose the wrong magnetic order, or give one to a crystal that really has none."], "caution": "The crystal's structure or ground state is in some doubt; see the notes after the results.", "values": {"mean_charges_e": {"Cr": 1.58, "Ge": 1.51, "F": -0.77}, "mean_basin_volumes_Å3": {"Cr": 12.9, "Ge": 22.0, "F": 14.6}}, "structure": {"cell": {"a": 10.128, "b": 12.084, "c": 5.522, "beta": 119.03}, "sites": [["Cr", "4e", 0, 0.0907, 0.25], ["Ge", "8f", 0.175, 0.3829, 0.6702], ["F", "8f", 0.1126, 0.0788, 0.0401], ["F", "8f", 0.1415, 0.4806, 0.0147], ["F", "8f", 0.2066, 0.1424, 0.5223]], "relaxed_in": "r²SCAN+U+rVV10 (U = 1 eV on Cr)", "starting_structure": "a calculated one from the Alexandria database"}, "ground_state": {"method": "r²SCAN+U+rVV10", "program": "our DFT code", "energy_above_hull_meV_per_atom": 202, "magnetic_order": "antiferromagnetic"}, "notes_on_the_results": {"notes": ["The basins leave out 2% of the cell, where the density is under 0.001 electrons per bohr³.", "The remaining notes are on the crystal's structure and ground state.", "Another structure of this formula, one from Alexandria in space group P-1, lies 71 meV per atom below the crystal."]}, "run_times": {"this_property": ["Our DFT code, r²SCAN+U+rVV10 single point with Bader charges (36 atoms, 84 k-points, spin-polarised): 2.2 min on 16 vCPUs (AMD EPYC)."]}}